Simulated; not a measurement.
{"material": "amorphous SiO₂/largely crystalline HfO₂ with an oxide layer of 75% Ac and 25% Pb", "family": "dipole layers between amorphous silica and largely crystalline hafnia", "design": {"dopant": "Pb", "codopant": "Ac", "share": 75}, "added_cations_1e14_per_cm2": {"Ac": 5.44, "Pb": 1.81}, "method": "Learned potentials made this structure. NEP89 quenched the two films, and PET-MAD relaxed them, and then, with every mass set to 25 u, melted the middle of the stack at 5000 K, held it at 3200 K for 4.5 ps, cooled it to 1400 K in 9 ps and then to 100 K, and relaxed it. r²SCAN at 500 eV (PAW, Γ point, dipole correction) then relaxed it for up to 12 steps, towards 0.12 eV/Å. Atoms tagged 0 stayed where the potentials put them, and those tagged 2 moved as one body. The undoped stacks' and crystalline oxides' values were calculated beforehand in the DFT code, with the same PAW files. A threshold shift is the vacuum step of a blank, which is the same stack with a layer of HfO₂, less this stack's.", "check_against_measurements": "This method missed its check: for six elements, differences between mean shifts were 0.32 V off, where 0.25 was allowed and predicting no change gives 0.44. That supports a large change's direction, and not its size. The other quantities are unchecked. No measured shift was compared for Ac. No measured shift was compared for Pb.", "limits": "There is no silicon channel, gate metal or fixed charge, and the layer was put at the interface by hand. The potentials have no explicit long-range electrostatics. PET-MAD's energies favour large dipoles more than r²SCAN's do, so it probably exaggerates differences between layers. The slab's free faces can set its gap. The melt's height is fixed by an assumed volume for each oxide, which the added thickness mostly repeats.", "note": "This is one small glass. Its step scatters from glass to glass by 0.6 to 1.2 V, depending on the layer, so only the mean of many is a prediction. A state's shares are as the DFT code divides it among the atoms, and another division would give other shares.", "zero_of_the_shifts": "The blank only adds HfO₂ to HfO₂, which should shift nothing, yet its vacuum step lies 0.26 ± 0.05 V from that of the stack with no layer, for an unknown cause. So the zero of these shifts is unsure by about that much, and those from the blank were mostly more negative than the measured ones.", "threshold_shift_of_all_cells_V": {"mean": -0.815, "standard_error": 0.072, "cells": 127, "mean_from_the_stack_with_no_layer": -0.549}, "r2SCAN": {"vacuum_step_hafnia_less_silica_eV": 0.046, "slab_gap_eV": 3.313, "highest_filled_state_shares": {"O": 0.95, "Si": 0.0, "Hf": 0.05, "Pb": 0.0, "Ac": 0.0}, "lowest_empty_state_shares": {"O": 0.39, "Si": 0.02, "Hf": 0.01, "Pb": 0.57, "Ac": 0.02}, "threshold_shift_V": -1.566, "largest_force_left_eV_per_angstrom": 0.046, "dopants": {"Ac": {"effective_coordination_number": 5.76, "oxygen_bond_angstrom": 2.546, "share_of_its_oxygens_on_Si": 0.5, "share_of_its_oxygens_on_Hf": 0.5}, "Pb": {"effective_coordination_number": 3.02, "oxygen_bond_angstrom": 2.33, "share_of_its_oxygens_on_Si": 0.86, "share_of_its_oxygens_on_Hf": 0.29}}, "Si_O_Si_bridges": 39, "oxygens_on_one_Si": 17, "O_O_bonds": 0}, "structure_from_the_learned_potentials": {"cell_angstrom": [10.5, 10.5, 30.0], "elements": "O Si O Si O O O Si O O Si Si O O Si Si O Si O Si O O O O O O Si O O Si Si O Si O O O O O O O O O Si O Si Si Si Si O O O O O O O O Si Si O O O O Si Si O O Si O O O O Si O O Hf O Hf O O O O O O O Hf Hf O Hf O O O O O O O O O O O Hf O Hf O O O Hf Hf O Hf O Hf O O O O Hf O O O O O Hf Hf Hf O Hf O Hf O O O O O Hf Hf O Hf Hf Hf O Hf O Hf O Pb Ac O O Ac O O O O Ac O Ac Pb O Ac O O O Ac", "tags": "1001101011100111000101100011100111001000000110010111100010001011001111101211211111111112221221112222222121112221222121212221111122212112222111221111111111111111111", "positions_angstrom": [[7.15, 10.268, 10.705], [8.084, 5.656, 6.614], [2.458, 1.23, 7.811], [1.614, 2.066, 11.199], [4.195, 6.303, 9.965], [4.621, 7.228, 5.52], [2.242, 2.907, 9.946], [8.967, 0.831, 7.199], [5.332, 6.384, 12.453], [6.174, 7.877, 10.459], [4.337, 2.116, 12.523], [7.81, 8.662, 6.816], [7.625, 8.585, 8.449], [1.423, 5.339, 12.686], [5.532, 6.363, 10.893], [6.579, 9.193, 9.586], [8.011, 5.58, 8.243], [2.859, 3.557, 5.782], [8.404, 7.239, 6.288], [1.341, 6.931, 12.387], [5.014, 1.647, 7.257], [7.785, 0.386, 13.138], [0.588, 2.92, 12.116], [6.356, 9.006, 6.184], [0.539, 3.223, 7.979], [4.599, 8.04, 7.983], [6.071, 3.412, 10.745], [2.548, 7.626, 13.239], [8.646, 8.169, 17.277], [5.016, 5.669, 5.934], [3.93, 6.607, 8.409], [9.65, 9.43, 10.8], [1.252, 7.41, 9.26], [4.652, 3.377, 11.535], [9.648, 1.973, 6.25], [4.716, 5.544, 7.512], [0.98, 0.73, 10.573], [10.43, 6.488, 8.967], [6.643, 5.344, 5.85], [5.637, 10.237, 8.773], [2.336, 6.854, 8.167], [2.965, 3.714, 7.393], [6.07, 1.26, 8.404], [6.365, 4.971, 10.461], [8.428, 9.129, 15.969], [10.417, 3.417, 6.46], [4.815, 8.59, 6.454], [3.499, 8.865, 16.388], [9.85, 0.458, 8.493], [9.741, 4.36, 13.978], [7.161, 2.542, 11.673], [2.808, 1.614, 12.244], [1.599, 7.148, 10.805], [3.967, 4.629, 5.187], [7.546, 1.38, 7.757], [0.984, 8.976, 9.059], [6.905, 0.884, 11.932], [3.644, 0.997, 6.669], [3.87, 9.921, 6.238], [9.304, 4.615, 6.23], [5.279, 0.844, 12.145], [1.226, 3.705, 5.478], [8.91, 6.294, 9.367], [0.708, 3.999, 13.372], [8.76, 9.914, 6.411], [3.258, 1.998, 5.422], [0.059, 10.157, 9.731], [4.115, 7.441, 15.9], [5.936, 2.444, 9.474], [8.519, 6.531, 10.83], [3.264, 9.948, 15.171], [2.073, 2.758, 8.345], [4.761, 7.674, 21.17], [3.228, 9.028, 22.992], [9.854, 1.039, 17.338], [1.054, 1.946, 16.988], [1.476, 7.914, 23.277], [3.916, 4.701, 19.737], [1.427, 5.213, 20.619], [1.494, 7.73, 21.067], [4.601, 9.55, 17.448], [8.499, 2.505, 21.19], [5.014, 2.291, 21.173], [3.428, 2.138, 18.816], [3.178, 6.266, 20.725], [4.923, 3.614, 18.383], [5.576, 0.167, 19.634], [10.227, 0.001, 24.38], [8.475, 4.099, 24.806], [4.974, 4.098, 24.813], [6.648, 8.229, 18.953], [8.478, 1.293, 24.755], [1.478, 9.353, 24.804], [6.765, 2.479, 18.982], [9.477, 5.016, 19.371], [3.265, 7.452, 19.048], [10.226, 9.028, 22.99], [8.475, 9.35, 24.806], [4.976, 6.541, 24.756], [3.228, 5.248, 24.382], [10.223, 1.251, 22.795], [3.228, 10.498, 24.382], [1.473, 6.542, 24.749], [8.523, 2.42, 16.718], [1.472, 1.294, 24.752], [8.576, 8.84, 19.323], [10.006, 1.223, 20.663], [2.056, 8.848, 17.172], [6.726, 10.499, 24.382], [3.229, 3.779, 22.991], [8.475, 2.663, 23.28], [8.123, 0.12, 18.209], [6.722, 3.78, 22.992], [3.228, 1.252, 22.8], [4.977, 9.349, 24.809], [3.35, 1.287, 20.609], [6.721, 6.502, 22.8], [6.475, 4.91, 18.258], [6.724, 9.03, 22.99], [8.388, 10.451, 20.732], [10.226, 6.501, 22.796], [8.475, 7.914, 23.28], [6.725, 5.248, 24.384], [1.558, 8.752, 19.123], [1.481, 2.1, 20.908], [10.23, 6.402, 20.659], [6.941, 9.803, 16.0], [4.811, 8.757, 19.555], [1.479, 4.1, 24.806], [3.228, 6.502, 22.798], [4.98, 1.292, 24.758], [1.832, 3.605, 14.458], [8.478, 6.54, 24.75], [6.843, 1.392, 20.711], [8.265, 3.881, 18.267], [10.227, 3.777, 22.991], [4.976, 7.912, 23.281], [1.478, 2.663, 23.278], [10.227, 5.248, 24.379], [8.691, 7.718, 21.04], [6.246, 0.427, 17.557], [0.007, 7.594, 12.996], [4.975, 2.661, 23.282], [6.725, 1.254, 22.798], [1.662, 9.634, 13.65], [3.134, 1.987, 15.836], [6.075, 5.119, 15.058], [4.642, 2.684, 13.986], [7.462, 3.314, 14.747], [9.818, 2.395, 18.994], [5.504, 2.054, 16.736], [8.348, 7.898, 14.852], [8.479, 5.055, 16.564], [8.338, 8.434, 12.42], [10.369, 7.65, 19.06], [1.487, 3.721, 18.767], [10.03, 6.28, 15.54], [9.648, 10.183, 15.789], [6.504, 6.784, 16.757], [0.126, 10.322, 19.162], [3.02, 9.928, 20.035], [3.63, 4.128, 16.959], [3.934, 5.538, 14.229]]}, "structure_after_r2SCAN": {"cell_angstrom": [10.5, 10.5, 30.0], "elements": "O Si O Si O O O Si O O Si Si O O Si Si O Si O Si O O O O O O Si O O Si Si O Si O O O O O O O O O Si O Si Si Si Si O O O O O O O O Si Si O O O O Si Si O O Si O O O O Si O O Hf O Hf O O O O O O O Hf Hf O Hf O O O O O O O O O O O Hf O Hf O O O Hf Hf O Hf O Hf O O O O Hf O O O O O Hf Hf Hf O Hf O Hf O O O O O Hf Hf O Hf Hf Hf O Hf O Hf O Pb Ac O O Ac O O O O Ac O Ac Pb O Ac O O O Ac", "tags": "1001101011100111000101100011100111001000000110010111100010001011001111101211211111111112221221112222222121112221222121212221111122212112222111221111111111111111111", "positions_angstrom": [[7.254, 10.28, 10.656], [8.084, 5.656, 6.614], [2.458, 1.23, 7.811], [1.651, 1.95, 11.178], [4.237, 6.31, 9.957], [4.621, 7.228, 5.52], [2.243, 2.861, 9.942], [8.967, 0.831, 7.199], [5.466, 6.393, 12.428], [6.209, 7.893, 10.439], [4.392, 1.976, 12.472], [7.81, 8.662, 6.816], [7.625, 8.585, 8.449], [1.331, 5.186, 12.562], [5.594, 6.37, 10.867], [6.615, 9.212, 9.591], [8.011, 5.58, 8.243], [2.859, 3.557, 5.782], [8.404, 7.239, 6.288], [1.368, 6.79, 12.369], [5.014, 1.647, 7.257], [7.777, 0.433, 13.15], [0.621, 2.743, 12.124], [6.356, 9.006, 6.184], [0.539, 3.223, 7.979], [4.599, 8.04, 7.983], [6.089, 3.396, 10.746], [2.595, 7.365, 13.278], [8.802, 7.539, 17.324], [5.016, 5.669, 5.934], [3.93, 6.607, 8.409], [9.608, 9.331, 10.762], [1.258, 7.411, 9.278], [4.699, 3.346, 11.602], [9.648, 1.973, 6.25], [4.716, 5.544, 7.512], [0.976, 0.657, 10.538], [10.43, 6.488, 8.967], [6.643, 5.344, 5.85], [5.637, 10.237, 8.773], [2.336, 6.854, 8.167], [2.965, 3.714, 7.393], [6.07, 1.26, 8.404], [6.365, 4.945, 10.416], [8.568, 8.527, 16.039], [10.417, 3.417, 6.46], [4.815, 8.59, 6.454], [3.651, 8.33, 16.486], [9.85, 0.458, 8.493], [9.865, 4.057, 14.062], [7.216, 2.52, 11.607], [2.879, 1.484, 12.153], [1.659, 7.097, 10.794], [3.967, 4.629, 5.187], [7.546, 1.38, 7.757], [0.984, 8.976, 9.059], [6.966, 0.87, 11.869], [3.644, 0.997, 6.669], [3.87, 9.921, 6.238], [9.304, 4.615, 6.23], [5.336, 0.763, 11.953], [1.226, 3.705, 5.478], [8.921, 6.26, 9.389], [0.805, 3.829, 13.356], [8.76, 9.914, 6.411], [3.258, 1.998, 5.422], [0.019, 10.11, 9.738], [4.237, 6.929, 15.908], [5.904, 2.449, 9.459], [8.509, 6.452, 10.85], [3.407, 9.494, 15.361], [2.073, 2.758, 8.345], [4.938, 6.995, 21.268], [3.404, 8.293, 23.086], [10.001, 0.441, 17.405], [1.163, 1.375, 16.947], [1.652, 7.178, 23.371], [4.129, 4.036, 19.908], [1.6, 4.57, 20.7], [1.65, 7.067, 21.164], [4.799, 8.882, 17.568], [8.671, 1.805, 21.285], [5.191, 1.589, 21.282], [3.577, 1.463, 18.959], [3.358, 5.6, 20.817], [5.061, 2.936, 18.505], [5.754, -0.516, 19.734], [10.403, -0.734, 24.474], [8.651, 3.363, 24.9], [5.15, 3.362, 24.908], [6.826, 7.54, 19.072], [8.654, 0.557, 24.849], [1.654, 8.617, 24.898], [6.925, 1.787, 19.06], [9.622, 4.351, 19.464], [3.44, 6.782, 19.138], [10.402, 8.293, 23.085], [8.651, 8.615, 24.9], [5.152, 5.806, 24.85], [3.404, 4.513, 24.476], [10.399, 0.516, 22.89], [3.404, 9.762, 24.477], [1.649, 5.807, 24.843], [8.647, 1.8, 16.787], [1.648, 0.558, 24.847], [8.729, 8.163, 19.403], [10.186, 0.547, 20.738], [2.218, 8.224, 17.277], [6.902, 9.764, 24.476], [3.405, 3.043, 23.085], [8.651, 1.927, 23.374], [8.287, -0.543, 18.267], [6.898, 3.044, 23.087], [3.404, 0.516, 22.894], [5.153, 8.614, 24.904], [3.512, 0.596, 20.711], [6.897, 5.767, 22.894], [6.606, 4.22, 18.278], [6.9, 8.295, 23.084], [8.566, 9.767, 20.785], [10.402, 5.765, 22.89], [8.651, 7.178, 23.374], [6.901, 4.512, 24.478], [1.722, 8.091, 19.215], [1.644, 1.399, 21.039], [10.396, 5.73, 20.735], [7.094, 9.231, 16.054], [4.98, 8.081, 19.647], [1.655, 3.365, 24.9], [3.404, 5.766, 22.893], [5.156, 0.557, 24.852], [2.024, 3.477, 14.35], [8.654, 5.804, 24.844], [7.014, 0.709, 20.8], [8.396, 3.242, 18.337], [10.403, 3.041, 23.085], [5.152, 7.176, 23.375], [1.654, 1.927, 23.373], [10.403, 4.513, 24.473], [8.865, 7.035, 21.137], [6.395, -0.172, 17.644], [0.082, 7.555, 12.958], [5.151, 1.926, 23.377], [6.901, 0.518, 22.892], [1.661, 9.288, 13.929], [3.279, 1.589, 15.781], [6.208, 4.689, 14.989], [4.752, 2.37, 13.966], [7.652, 2.853, 14.765], [9.973, 1.722, 19.074], [5.569, 1.428, 16.839], [8.48, 7.351, 14.875], [8.636, 4.47, 16.668], [8.354, 8.329, 12.527], [10.535, 6.977, 19.128], [1.654, 3.066, 18.858], [10.133, 5.794, 15.75], [9.812, 9.56, 15.841], [6.59, 6.18, 16.814], [0.319, 9.673, 19.239], [3.192, 9.24, 20.14], [3.7, 3.514, 17.181], [4.073, 5.244, 14.087]]}, "run_times": ["melt and quench of 2 cells with the learned potential PET-MAD, 64 runs (163 atoms): 2,033 to 6,212 s each on 4 vCPUs (AMD EPYC, Intel Xeon).", "r²SCAN relaxation, 128 runs (163 atoms): 341 to 1,994 s each on 16 vCPUs (AMD EPYC, Intel Xeon).", "HSE06 single point, 4 runs (163 atoms): 802 to 1,280 s each on 16 vCPUs (AMD EPYC, Intel Xeon)."]}